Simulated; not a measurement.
{"material": "amorphous Ge₂₂Si₁₄Se₅₂Te₁₂", "nominal_atomic_percent": {"Ge": 22.0, "Se": 52.0, "Si": 14.0, "Te": 12.0}, "how_its_cells_were_made": "A learned potential (a NEP) cooled 6 melts of about 100 atoms (starting temperature 1200 K) at 0.7 K/ps, under 0.3 GPa, and another, PET-MAD, annealed them. VASP, in r²SCAN+rVV10 without spin, then relaxed each glass's atoms and volume at 0 K. The melts were cooled under a load, which was chosen to bring six trial glasses near their measured densities. So fast a quench leaves more disorder than a real glass has, and the composition may really crystallise or unmix.", "cell": "Number 5 of 6. One cell's values scatter about the glass's.", "atoms_in_the_cell": {"Ge": 22, "Se": 52, "Si": 14, "Te": 12}, "structure": {"method": "A learned potential's quench, last relaxed in r²SCAN+rVV10 by our DFT code.", "cubic_cell_side_angstrom": 14.579, "positions_angstrom": {"Ge": [[2.15, 7.34, 0.52], [7.26, 12.66, 1.4], [11.81, 12.64, 4.92], [11.29, 4.56, 5.93], [12.88, 0.78, 10.28], [0.94, 12.5, 3.76], [10.37, 2.61, 8.21], [8.28, 0.49, 1.9], [10.47, 6.46, 8.35], [1.78, 1.52, 12.42], [14.15, 0.62, 1.96], [7.48, 3.78, 1.84], [4.82, 1.17, 2.8], [6.74, 7.23, 0.06], [3.67, 3.56, 5.99], [8.13, 12.8, 9.85], [1.44, 2.42, 2.84], [3.82, 5.43, 0.88], [7.15, 14.14, 13.0], [10.01, 6.08, 13.62], [5.73, 12.35, 10.28], [1.61, 6.25, 7.75]], "Se": [[5.39, 10.19, 11.3], [14.44, 0.51, 13.73], [2.41, 8.67, 13.12], [9.77, 3.25, 2.66], [8.59, 6.29, 9.79], [10.33, 6.73, 5.99], [14.49, 6.71, 0.11], [11.94, 11.83, 7.17], [8.91, 10.29, 5.88], [2.52, 9.4, 8.9], [6.17, 8.95, 7.75], [14.37, 10.42, 4.0], [11.85, 0.8, 8.15], [0.83, 12.48, 7.89], [9.74, 13.81, 4.54], [12.64, 3.56, 0.5], [8.42, 2.58, 9.53], [6.77, 1.23, 0.02], [11.78, 5.79, 12.06], [4.78, 12.24, 1.65], [4.94, 6.17, 2.91], [14.48, 7.01, 6.03], [9.35, 10.77, 9.6], [8.5, 13.62, 7.65], [13.07, 9.4, 12.5], [12.93, 13.05, 10.83], [10.36, 0.47, 0.36], [6.64, 5.19, 6.9], [1.35, 13.46, 1.68], [11.83, 2.3, 11.71], [1.5, 4.8, 3.36], [8.5, 10.86, 2.46], [5.47, 9.46, 4.27], [0.18, 6.9, 10.75], [12.01, 4.53, 8.32], [12.88, 4.06, 4.32], [2.84, 11.71, 5.0], [3.51, 6.8, 6.22], [7.53, 11.92, 13.74], [2.28, 8.7, 2.47], [1.13, 3.76, 6.96], [0.7, 3.74, 12.46], [4.58, 6.75, 9.92], [5.49, 5.41, 13.76], [0.68, 1.04, 9.93], [9.14, 3.84, 13.62], [11.71, 8.34, 9.11], [2.01, 12.24, 11.21], [6.33, 12.94, 4.93], [4.55, 12.48, 8.23], [9.66, 2.85, 5.98], [5.38, 9.11, 0.48]], "Si": [[7.34, 4.51, 8.95], [9.69, 11.66, 7.54], [12.64, 7.66, 11.09], [0.29, 7.94, 12.79], [0.21, 4.96, 5.25], [5.21, 6.85, 7.69], [4.82, 11.62, 3.8], [4.53, 8.41, 2.5], [8.36, 11.94, 4.43], [0.44, 13.29, 9.99], [13.55, 2.55, 13.25], [2.6, 11.64, 9.06], [10.5, 2.71, 0.59], [4.7, 9.0, 9.48]], "Te": [[9.26, 14.38, 11.51], [6.33, 2.85, 4.16], [12.09, 10.91, 3.03], [8.03, 6.58, 2.3], [13.89, 14.29, 4.9], [5.33, 3.48, 10.18], [8.31, 7.87, 12.75], [10.64, 6.98, 1.4], [2.85, 1.17, 4.78], [3.35, 2.81, 0.93], [4.89, 14.23, 11.8], [4.49, 1.91, 8.07]]}}, "density": {"method": "The volume that VASP's r²SCAN+rVV10 gave after the learned potential's quench.", "known_error": "It was about 4% under the measured density in 32 chalcogenide glasses and films.", "g_per_cm3": 4.09}, "thermal_conductivity": {"method": "Calculated by the harmonic theory of Allen and Feldman, in r²SCAN+rVV10 without spin, by our plane-wave PAW DFT code. That relaxed the cell's atoms again at its volume, to 0.003 eV/Å, and found its force constants by perturbation theory, at 300 eV and Γ. They were interpolated to 4×4×4 wavevectors, with the long-ranged forces of the Born charges. A mode's diffusivity sums its couplings to the others by the heat flux, and we gave that sum's delta function a Gaussian's standard deviation of 0.43 meV, which is four spacings of the lower half of the modes. The modes have Bose–Einstein statistics, and the structure is frozen at every temperature. Anharmonicity, the long free paths of sound waves, any electrons' heat and a film's interfaces are left out.", "known_error": "It usually reads low, and it failed its check on changes. For about 35 chalcogenide glasses and films at room temperature, it gave a median of about 0.75 of the measured value, and 0.6 to 1.15 for eight in ten. Most bulk selenides read about 0.7, as did Ge₂Sb₂Te₅, the best-measured film, while one laboratory's films and two Te-rich glasses mostly read high. It followed the changes among bulk Ge–Ga–Se glasses, but among like tellurides it did worse than assuming none. Other temperatures are unchecked, and many such glasses soften or crystallise below 600 K.", "cautions": ["Some of these results are doubtful; see the notes after them."], "at_300_k_w_per_m_k": 0.137, "along_x_y_and_z_at_300_k_w_per_m_k": [0.179, 0.11, 0.122], "by_temperature_w_per_m_k": {"100 K": 0.123, "150 K": 0.131, "200 K": 0.134, "250 K": 0.136, "300 K": 0.137, "400 K": 0.138, "500 K": 0.139, "600 K": 0.139}, "notes_on_the_results": {"cautions": ["In this cell, some interpolated modes away from Γ are imaginary, and are left out."]}}, "dielectric_response": {"method": "Perturbation theory in r²SCAN+rVV10 by our DFT code, on one shifted k-point, with the ions' part from the harmonic modes at Γ. One soft mode can dominate that part in a cell.", "known_error": "These weren't checked against measurements, and defect levels in a quenched cell's gap can inflate them. In 99 chalcogenide cells the electronic constant was a median 6% above that of a method in VASP, and the static one 9%. In this cell, the program warned that the k-points may be too few for this response.", "electronic_dielectric_constant": 6.6, "static_dielectric_constant": 10.2, "mean_born_charges_e": {"Ge": 2.01, "Se": -1.31, "Si": 2.34, "Te": -0.71}}, "run_times": ["r²SCAN+rVV10 relaxation, perturbation theory with a field and Allen–Feldman sums in our DFT code (100 atoms): 1,015 s on 16 vCPUs (AMD EPYC)."]}